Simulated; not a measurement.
{"formula": "BiScV2O8", "space_group": "P-3m1", "property": "surface energy and band edges", "of": {"face": "(1 1 -2 2)", "termination": "O (out of 3 O), with O (out of 3 O) at 0.30 Å, V (out of VO) at 1.06 Å, O (out of VO) at 1.39 Å, 2 O (out of 3 O) at 2.12 Å, BiSc at 2.31 Å, 2 O (out of 3 O) at 2.45 Å and VO at 3.20 Å beneath it as cut"}, "method": {"name": "r²SCAN on a slab", "program": "dft"}, "notes": ["The cut isn't flat, but goes round some atoms.", "The cut breaks 7.2 Bi–O (2.42 Å) and 4.8 Sc–O (2.10 Å) bonds per nm², for the two new faces together.", "The slab is bare and stoichiometric. A learned potential (PET-OMat) chose its cut and starting positions, from which r²SCAN relaxed it, with its middle held.", "The values leave out spin–orbit coupling.", "The remaining notes are on the crystal's structure and ground state.", "With spin–orbit coupling a gap in r²SCAN is usually too narrow, so it needn't be nearer the real one than the gap without."], "caution": "Some of these results are doubtful; see the notes after them.", "values": {"surface_energy_J_per_m2": null, "ionisation_energy_eV": null, "electron_affinity_eV": null}, "structure": {"cell": {"a": 5.624, "c": 6.443}, "sites": [["Bi", "1a", 0, 0, 0], ["Sc", "1b", 0, 0, 0.5], ["V", "2d", "1/3", "2/3", 0.2072], ["O", "2d", "1/3", "2/3", 0.9558], ["O", "6i", 0.1615, 0.8385, 0.2845]], "relaxed_in": "r²SCAN", "starting_structure": "a calculated one from the Alexandria database", "slab": {"atoms": 96, "thickness_A": 16.9, "surface_cell": {"a": 8.55, "b": 9.74, "gamma": 90.0}}}, "ground_state": {"method": "r²SCAN", "program": "dft", "energy_above_hull_meV_per_atom": 84, "magnetic_order": "none"}, "notes_on_the_results": {"notes": ["More than 3.5 Å below the face, neighbouring atoms move 0.6 Å against each other as the slab relaxes, so it may no longer be a piece of this crystal. So its figures are unreliable, and none is given as a value.", "The remaining notes are on the crystal's structure and ground state.", "Without spin–orbit coupling, a wide gap in r²SCAN of an oxide of Bi is typically within about 10% of the measured edge of absorption."], "on_the_method": {"known_error": "None applies, since it gives no value."}}, "run_times": {"this_property": ["The learned potential PET-OMat, first guess at the structure, which DFT may not use (12 atoms): 14 s on 4 vCPUs (AMD EPYC).", "The learned potential PET-OMat, screening and relaxations of candidate slabs, 5 runs (at most 128 atoms): from 3.0 min (1 face) to 18 min (12 faces) on 16 vCPUs, summing to 35 min.", "r²SCAN relaxation in a fixed cell, 6 runs (cell with vacuum): from 29 s (48 atoms, 6 k-points, 8 steps) to 3.6 min (96 atoms, 4 k-points, 12 steps) on 16 vCPUs, summing to 8.0 min.", "r²SCAN single point, 12 runs: from 27 s (72 atoms, 12 k-points, cell with vacuum) to 22 min (108 atoms, 40 k-points, cell with vacuum) on 16 vCPUs (Intel Xeon), summing to 47 min.", "r²SCAN single point, 6 runs: from 11 s (12 atoms, 108 k-points) to 47 s (48 atoms, 4 k-points, cell with vacuum) on 4 vCPUs (Intel Xeon), summing to 2.5 min.", "r²SCAN single point with band energies, 3 runs (bands at 17 k-points, cell with vacuum): from 84 s (72 atoms, 12 k-points) to 3.6 min (144 atoms, 6 k-points) on 16 vCPUs (Intel Xeon), summing to 7.0 min.", "r²SCAN single point with band energies, 2 runs (12 atoms, bands at 1 k-point): 8 s (36 k-points) and 9 s (4×4×4 k-mesh) on 4 vCPUs (Intel Xeon).", "HSE06 single point with band energies (12 atoms, 36 k-points, bands at 3 k-points): 19 s on 16 vCPUs (Intel Xeon).", "HSE06 single point (48 atoms, 4 k-points, cell with vacuum): 1.9 min on 16 vCPUs (Intel Xeon).", "Together these used 27 vCPU-hours.", "These runs were for 5 cuts of its faces together."]}}